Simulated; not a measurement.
{"property": "hyperfine couplings of a paramagnetic defect, as ESR and ENDOR would see them", "host": "diamond", "formula": "C", "defect": "Al on a site of C next to S on a site of C", "symbol": "Al_C–S_C", "charge": 0, "spin_S": "1/2", "method": "Every coupling is calculated by DFT, and not measured, in the plane-wave PAW program VASP 6.6.1 (a patched build), with the tensors as in Szász, Hornos, Marsman and Gali (Phys. Rev. B 88, 075202). Each is under its method's name: the screened hybrid HSE06; DD-PBE0, an unscreened hybrid with a share of 1/ε∞ = 0.173 of exact exchange (with ε∞ from r²SCAN in our DFT code); the meta-GGA r²SCAN; or the GGA PBEsol. With less exact exchange a trapped carrier tends to spread further. The cell has 216 sites, on r²SCAN's lattice from our DFT code, with the Γ point alone, a cutoff of 400 eV and the PAW files Al_GW, C and S_GW. The starting structure and the spin came from an earlier search over sites, shapes and spins, in r²SCAN and HSE06 in our DFT code. HSE06 relaxed it at that spin, aiming at forces under 0.05 eV/Å. Each method was then made self-consistent at that one structure and spin, from HSE06's orbitals. The contact term includes VASP's perturbative term for the core's polarisation at C, which VASP finds with a GGA's potential in every method. It leaves out the frozen core's polarisation at Al and S. The calculation is scalar-relativistic, with no spin–orbit coupling, and so has no g shift and no orbital term. It has no vibrations either. Nuclear spins, moments and abundances are from EasySpin's table, after Stone (IAEA INDC(NDS)-0658 and 0650).", "lab_check": "For nuclei other than transition-metal guests' own, the method passed its check against 73 measured couplings of 45 centres: HSE06's median error in a coupling's size was 7%, with 65 within 30%. DD-PBE0's was 7%, r²SCAN's 10% and PBEsol's 19%. HSE06's median error in 16 measured quadrupole couplings' sizes was 8%, and 58 of 71 centres had the point group of their source's model. Signs weren't checked, and many of the measured values were read from abstracts or from others' tables. Another 8 measured centres have no finished calculation.", "known_error": "In tests in HSE06 on a few centres, the largest coupling of the atom with the most spin changed by up to 7% in a cell twice as large (5 centres, in SiC, AlN, Si₃N₄ and HfO₂), by up to 3% with a higher cutoff and finer grids (9 centres), and by under 1% when relaxed further (10). In the first two of those tests, weaker couplings changed by up to 11% and 6%. All of those were at the Γ point. For five more centres in smaller cells of InGaZnO₄, In₂O₃ and ZnO, three of them at a mean-value point, the higher cutoff and finer grids changed none by over 4%. In narrower gaps the spin reaches further, and the errors are larger: for Se⁺ in Si, in PBEsol, 512 sites on a mesh changed the nearest Si's coupling by about 20%, and a weaker one by over a factor of two. Each PAW file was tested on a few small radicals or free ions, against all-electron X2C in PySCF in the same functional, with the coupling's operator by our own code. Each isotope below has VASP's error in a for the worst test with s-like spin, and for the worst with pure p or d spin, whose a comes from polarisation alone, where there was such a test. Those errors are percentages of the all-electron HSE06 value, and a positive one lies on the side away from zero. With p or d spin, much of r²SCAN's and PBEsol's difference from HSE06 in a is this error in the core's treatment, so b and the atoms' spins compare the functionals more fairly. The field gradients weren't tested in that way. Quadrupole couplings of B, Zn, Ga, Ge and In may be somewhat off. Searching 61 defects again, with three times the random moves, found a lower state at 7 of their 183 stable charges (4%).", "definitions": "Couplings are for H = S·A·I, with the state's whole spin S, and include the sign of the isotope's magnetic moment. The isotropic part a is the contact term. The axial part b is half of the dipolar principal value of largest size, so an axial tensor has a + 2b along its axis and a − b across it. At g = 2, 28.0 MHz splits a line by 1 mT. Vzz is the electric field gradient's principal value of largest size, and η is |Vxx − Vyy|/|Vzz|. In the methods other than HSE06, b and Vzz are from the principal values whose axes lie nearest to HSE06's. An atom's spin is the net spin, in electrons, of all the space that is nearer to it than to any other atom, so a vacancy's is shared among its neighbours. The parts by angular momentum are those within its PAW sphere, which misses much of a diffuse orbital and can take in some of a neighbour's. Places are in Å from the defect's middle. They and the axes are in the Cartesian frame of the primitive cell below. A small v is a vacancy.", "notes": ["The quadrupole coupling of Al may be somewhat too small, through its PAW file."], "structure_in_HSE06": {"in_words": "One S lies on a 4-fold site of C, with 3 C at 1.71 to 1.72 Å and 1 Al at 2.01 Å. One Al lies 0.32 Å from a 4-fold site of C, with 6 C at 1.74 to 2.33 Å and 1 S at 2.01 Å. Those two atoms are 2.01 Å apart.", "atoms_as_element_x_y_z_spin": ["S -0.56 0.56 -0.62 0.32", "Al 0.56 -0.56 0.62 0.00", "C 0.54 1.61 -1.42 0.18", "C -1.61 -0.54 -1.42 0.18", "C -1.49 1.49 0.49 0.00", "C 1.41 -1.41 -0.63 0.01", "C -0.71 -1.41 1.47 0.00", "C 1.41 0.71 1.47 0.00"]}, "spin_on_all_atoms_by_element": {"HSE06": {"Al": 0.0, "C": 0.68, "S": 0.32}, "DD-PBE0": {"Al": 0.0, "C": 0.68, "S": 0.32}, "r²SCAN": {"Al": 0.0, "C": 0.69, "S": 0.31}, "PBEsol": {"Al": 0.01, "C": 0.71, "S": 0.28}}, "isotopes": {"³³S": {"I": "3/2", "γ/2π_MHz/T": 3.272, "Q_barn": -0.0678, "natural_abundance_percent": 0.76, "tests_on_radicals": {"with s-like spin": {"all_electron_a_in_HSE06_MHz": 230, "VASP's_error_percent": {"HSE06": 1, "r²SCAN": -3, "PBEsol": 3}}, "with pure p spin": {"all_electron_a_in_HSE06_MHz": 34.3, "VASP's_error_percent": {"HSE06": -1, "r²SCAN": -18, "PBEsol": 18}}, "VASP's_error_in_b_in_HSE06_percent": 0}}, "²⁷Al": {"I": "5/2", "γ/2π_MHz/T": 11.103, "Q_barn": 0.1466, "natural_abundance_percent": 100.0, "tests_on_radicals": {"with s-like spin": {"all_electron_a_in_HSE06_MHz": 640, "VASP's_error_percent": {"HSE06": -1, "r²SCAN": -5, "PBEsol": 0}}, "with pure p spin": {"all_electron_a_in_HSE06_MHz": -118, "VASP's_error_percent": {"HSE06": 4, "r²SCAN": 11, "PBEsol": -4}}, "VASP's_error_in_b_in_HSE06_percent": 0}}, "¹³C": {"I": "1/2", "γ/2π_MHz/T": 10.708, "natural_abundance_percent": 1.07, "tests_on_radicals": {"with s-like spin": {"all_electron_a_in_HSE06_MHz": 288, "VASP's_error_percent": {"HSE06": 1, "r²SCAN": 9, "PBEsol": 5}}, "with pure p spin": {"all_electron_a_in_HSE06_MHz": 83.2, "VASP's_error_percent": {"HSE06": 5, "r²SCAN": 40, "PBEsol": 19}}, "VASP's_error_in_b_in_HSE06_percent": 3}}}, "about_the_shells": "No symmetry was imposed on the runs. The approximate point group has those of the crystal's operations that keep the nearby atoms within 0.07 Å (0.2 Å in a flexible network, if its bonds match), and the main spins and their couplings within 15%, in HSE06 or on a mesh if one was run. Spins and tensors are averaged over it, since the supercell and its k-point often have less symmetry than the defect. Where they split like nuclei by more than that, the group found is too low. A shell is the nuclei of one element that lie about as far from the defect's middle and whose principal values match within about 5% of the largest, by symmetry or by chance. Its values are their mean, and its place, neighbours and axis are those of one of them. Only the defect's own atoms, those with the most spin and the most strongly coupled are given, and none that lies nearly as close to the defect's image in the next cell. The values are for one frozen structure, whose spin can be gathered on fewer atoms than ESR finds. A real centre that hops or tunnels between like distortions shows their average, and one on another of the host's sites may differ.", "approximate_point_group": "Cs", "shells": [{"nucleus": "³³S", "count": 1, "role": "the defect's own and the one with the most spin in HSE06", "place_Å": "-0.56 0.56 -0.62", "neighbours": "3 C at 1.71 to 1.72 Å and 1 Al at 2.01 Å", "spin_on_each_atom": {"HSE06": 0.321, "DD-PBE0": 0.315, "r²SCAN": 0.312, "PBEsol": 0.285}, "spin_in_its_sphere_in_HSE06": {"s": 0.046, "p": 0.097, "d": 0.115}, "isotropic_a_MHz": {"HSE06": 257, "DD-PBE0": 250, "r²SCAN": 249, "PBEsol": 232}, "axial_b_MHz": {"HSE06": 18.9, "DD-PBE0": 18.3, "r²SCAN": 18.7, "PBEsol": 15.7}, "principal_values_in_HSE06_MHz": [295, 247, 229], "axis_of_b_in_HSE06": "-0.13 0.13 0.98", "quadrupole_coupling_eQVzz/h_MHz": {"HSE06": 34.0, "DD-PBE0": 33.7, "r²SCAN": 33.4, "PBEsol": 32.6}, "η_in_HSE06": 0.15}, {"nucleus": "²⁷Al", "count": 1, "role": "the defect's own", "place_Å": "0.56 -0.56 0.62", "from_the_nearest_atom_with_the_most_spin_Å": 2.01, "neighbours": "6 C at 1.74 to 2.33 Å and 1 S at 2.01 Å", "spin_on_each_atom": {"HSE06": 0.003, "DD-PBE0": 0.004, "r²SCAN": 0.002, "PBEsol": 0.006}, "spin_in_its_sphere_in_HSE06": {"p": -0.003, "d": 0.003}, "isotropic_a_MHz": {"HSE06": 2.93, "DD-PBE0": 3.51, "r²SCAN": 2.44, "PBEsol": 5.89}, "axial_b_MHz": {"HSE06": -0.39, "DD-PBE0": -0.34, "r²SCAN": -0.61, "PBEsol": -0.17}, "principal_values_in_HSE06_MHz": [3.6, 3.04, 2.14], "axis_of_b_in_HSE06": "0.57 -0.57 0.59", "quadrupole_coupling_eQVzz/h_MHz": {"HSE06": 29.8, "DD-PBE0": 29.6, "r²SCAN": 28.9, "PBEsol": 29.0}, "η_in_HSE06": 0.01}, {"nucleus": "¹³C", "count": 2, "place_Å": "-1.61 -0.54 -1.42", "from_the_nearest_atom_with_the_most_spin_Å": 1.71, "neighbours": "3 C at 1.48 to 1.55 Å and 1 S at 1.71 Å", "spin_on_each_atom": {"HSE06": 0.181, "DD-PBE0": 0.176, "r²SCAN": 0.175, "PBEsol": 0.157}, "spin_in_its_sphere_in_HSE06": {"s": 0.023, "p": 0.1}, "isotropic_a_MHz": {"HSE06": 156, "DD-PBE0": 150, "r²SCAN": 161, "PBEsol": 131}, "core's_part_of_a_in_HSE06_MHz": -19.9, "axial_b_MHz": {"HSE06": 19.6, "DD-PBE0": 19.2, "r²SCAN": 19.4, "PBEsol": 16.8}, "principal_values_in_HSE06_MHz": [195, 137, 136], "axis_of_b_in_HSE06": "0.60 0.61 0.52"}, {"nucleus": "¹³C", "count": 2, "place_Å": "-3.24 -2.20 -1.34", "from_the_nearest_atom_with_the_most_spin_Å": 3.92, "neighbours": "4 C at 1.51 to 1.55 Å", "spin_on_each_atom": {"HSE06": 0.021, "DD-PBE0": 0.02, "r²SCAN": 0.021, "PBEsol": 0.02}, "spin_in_its_sphere_in_HSE06": {"s": 0.004, "p": 0.008}, "isotropic_a_MHz": {"HSE06": 30.3, "DD-PBE0": 30.2, "r²SCAN": 32.1, "PBEsol": 30.4}, "core's_part_of_a_in_HSE06_MHz": -1.0, "axial_b_MHz": {"HSE06": 1.88, "DD-PBE0": 1.84, "r²SCAN": 1.91, "PBEsol": 1.63}, "principal_values_in_HSE06_MHz": [34.1, 28.6, 28.3], "axis_of_b_in_HSE06": "0.53 0.52 0.67"}, {"nucleus": "¹³C", "count": 2, "place_Å": "-0.55 -1.31 -2.25", "from_the_nearest_atom_with_the_most_spin_Å": 2.48, "neighbours": "4 C at 1.52 to 1.57 Å", "spin_on_each_atom": {"HSE06": 0.013, "DD-PBE0": 0.013, "r²SCAN": 0.012, "PBEsol": 0.014}, "spin_in_its_sphere_in_HSE06": {"s": 0.004}, "isotropic_a_MHz": {"HSE06": 31.5, "DD-PBE0": 32.7, "r²SCAN": 34.8, "PBEsol": 36.3}, "core's_part_of_a_in_HSE06_MHz": 1.0, "axial_b_MHz": {"HSE06": 0.97, "DD-PBE0": 0.94, "r²SCAN": 0.89, "PBEsol": 0.81}, "principal_values_in_HSE06_MHz": [33.5, 31.1, 30.0], "axis_of_b_in_HSE06": "-0.16 0.90 0.39"}, {"nucleus": "¹³C", "count": 2, "place_Å": "-2.36 0.48 -2.26", "from_the_nearest_atom_with_the_most_spin_Å": 2.43, "neighbours": "4 C at 1.51 to 1.58 Å", "spin_on_each_atom": {"HSE06": 0.011, "DD-PBE0": 0.012, "r²SCAN": 0.011, "PBEsol": 0.013}, "spin_in_its_sphere_in_HSE06": {"s": 0.003}, "isotropic_a_MHz": {"HSE06": 25.0, "DD-PBE0": 26.0, "r²SCAN": 27.1, "PBEsol": 29.4}, "core's_part_of_a_in_HSE06_MHz": 0.86, "axial_b_MHz": {"HSE06": -0.8, "DD-PBE0": -0.78, "r²SCAN": -0.83, "PBEsol": -0.71}, "principal_values_in_HSE06_MHz": [26.5, 25.0, 23.4]}, {"nucleus": "¹³C", "count": 2, "place_Å": "-3.22 -0.39 0.44", "from_the_nearest_atom_with_the_most_spin_Å": 3.02, "neighbours": "4 C at 1.53 to 1.55 Å", "spin_on_each_atom": {"HSE06": 0.005, "DD-PBE0": 0.005, "r²SCAN": 0.005, "PBEsol": 0.005}, "spin_in_its_sphere_in_HSE06": {"s": 0.002, "p": 0.001}, "isotropic_a_MHz": {"HSE06": 14.3, "DD-PBE0": 14.8, "r²SCAN": 15.6, "PBEsol": 16.7}, "core's_part_of_a_in_HSE06_MHz": 0.11, "axial_b_MHz": {"HSE06": 0.67, "DD-PBE0": 0.65, "r²SCAN": 0.66, "PBEsol": 0.59}, "principal_values_in_HSE06_MHz": [15.6, 13.7, 13.6], "axis_of_b_in_HSE06": "0.81 -0.02 -0.58"}, {"nucleus": "¹³C", "count": 2, "place_Å": "1.34 2.38 -0.44", "from_the_nearest_atom_with_the_most_spin_Å": 2.64, "neighbours": "4 C at 1.48 to 1.55 Å", "spin_on_each_atom": {"HSE06": 0.024, "DD-PBE0": 0.024, "r²SCAN": 0.023, "PBEsol": 0.024}, "spin_in_its_sphere_in_HSE06": {"s": 0.001, "p": 0.005}, "isotropic_a_MHz": {"HSE06": 9.26, "DD-PBE0": 8.6, "r²SCAN": 8.09, "PBEsol": 6.78}, "core's_part_of_a_in_HSE06_MHz": -1.11, "axial_b_MHz": {"HSE06": 2.89, "DD-PBE0": 2.84, "r²SCAN": 2.89, "PBEsol": 2.54}, "principal_values_in_HSE06_MHz": [15.1, 6.63, 6.11], "axis_of_b_in_HSE06": "0.54 0.46 0.70"}], "agreement_between_methods": {"about": "Each is against HSE06. The overlap is 1 − Σ|s − s′|/Σ(|s| + |s′|) over all atoms, and is 1 where their spins are the same. The counts and the mean are over the shells above that have a principal value of 5 MHz or more in HSE06, and the mean is of the changes' sizes, in the principal value whose axis lies nearest to that of HSE06's largest.", "DD-PBE0": {"overlap_of_the_atoms'_spins": 0.98, "shells_with_the_same_sign_of_a": "7 of 7", "same_strongest_shell": true, "mean_change_in_the_largest_principal_value_percent": 3}, "r²SCAN": {"overlap_of_the_atoms'_spins": 0.97, "shells_with_the_same_sign_of_a": "7 of 7", "same_strongest_shell": true, "mean_change_in_the_largest_principal_value_percent": 6}, "PBEsol": {"overlap_of_the_atoms'_spins": 0.92, "shells_with_the_same_sign_of_a": "7 of 7", "same_strongest_shell": true, "mean_change_in_the_largest_principal_value_percent": 13}}, "host_crystal": {"space_group": "Fd-3m", "primitive_cell_Å": ["0.0000 1.7799 -1.7799", "-1.7799 -1.7799 0.0000", "0.0000 1.7799 1.7799"], "supercell_matrix": [[-3, 0, 3], [-3, 0, -3], [-3, -6, -3]], "nearest_image_Å": 10.7}, "run_times": ["a rough start in PBEsol or PBEsol+U, an HSE06 relaxation, and the couplings in HSE06 and then in the three other methods, in VASP (216 atoms): 1,983 s on 16 vCPUs (Intel Xeon)."]}